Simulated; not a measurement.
{"material": "amorphous HfO₂", "defect": "interstitial Co", "method": "These results are calculated by density functional theory, in the hybrid HSE06 unless a key names another functional. The film is modelled by 6 periodic cells, with no surface, which were chosen from 12 for a low energy and a wide gap. First the learned potential PET-MAD-S 1.6 quenched them from the melt at about 70 K/ps, with springs to keep hot anions from pairing. r²SCAN then aged each by keeping whichever of over 100 local disturbances lowered it, and r²SCAN+rVV10 relaxed it to zero stress. Plain r²SCAN then relaxed its atoms once more. Each site is a random hollow of a cell. The film only relaxes about the defect, and isn't melted or annealed with it, so an impurity that was there during growth may be bonded otherwise. The search can move the defect by a bond or more, and to another place at each charge. Our plane-wave PAW DFT code relaxed each charge at fixed volume and spin, first in r²SCAN (500 eV) from distorted starts and from the neighbouring charges' structures, and then in HSE06 (450 eV) from the best of those, and at some sites also from the bond that two holes make in the cell with nothing added, at Γ. Spin–orbit coupling and zero-point motion are left out. Charged cells have Kumagai and Oba's correction, and vertical levels that of Gake et al., both in our own code, with the film's dielectric constants from perturbation theory in r²SCAN, at Γ in one to three of its cells. A carrier that is trapped away from the defect gets a point charge of its own, even in a neutral cell. Where such a neutral has one pair and no spin, the defect's point charge is shifted by the dipole of the ions' moves. With a distant carrier the correction is rough, and can be off by more than the error stated below.", "known_error": "In our tests, mostly on vacancies, H and main-group guests in oxides and nitrides, a site's thermodynamic level in HSE06 moved by 0.05 eV in VASP at the same structures (root mean square), by 0.2 in a cell four times as large, and by 0.2 with 60% more starts, which moved a mean of six sites by 0.1. Most hardly moved, and a few by 1 eV or more. Those starts moved HSE06's vertical levels by 0.4 eV, and formation energies in both HSE06 and r²SCAN by 0.2, apart from two sites in Si₃N₄. Where we compared them, HSE06's gaps of such cells lay from about 1.5 eV under measured ones (SiO₂ and AlN) to about 1 over (Nb₂O₅), so whether a level near an edge is in a real film's gap isn't settled.", "check_against_measurements": "In HSE06, eleven vertical levels in amorphous oxides were 0.9 eV from measured absorption, photoemission and detrapping energies (root mean square), which misses our bar of 0.6, though an absorption also has the attraction that these leave out. The error in a change was 1.2 eV, against 2.1 for predicting none. HSE06's thermodynamic levels in two silicate glasses failed against redox potentials in melts: under 80% of pairs were in order, and changes were worse than predicting none. A melt compensates each charge and these cells don't, and the errors follow the defect's charge, by about 1 eV for each unit.", "definitions": "A level is the Fermi level at which two relaxed charges are equal in energy, whatever barrier lies between them. A vertical level keeps the atoms of its first charge, and has no attraction between electron and hole. Each method's edges are its own highest filled and lowest empty levels of the same cell with nothing added. They can be tail states, and they and the film's own traps can lie on the miscoordinated atoms that a fast quench leaves. U is the level at which a charge gains an electron less that at which it loses one. It is given only at sites where every carrier is on or beside the defect, and the spin on the Co changes in both steps with no bond between anions made or broken, so its mean needn't be the difference of the mean levels. A carrier counts as spread if under about half of it lies in a sphere of 15 atoms' volume. So small a cell can't hold a shallow, hydrogen-like state. A state with no unpaired electron is spin-restricted. Each method has its own state of each charge, which is the lowest that it found before any correction, except that one with a spread carrier has to be 0.7 eV lower to count, and one with a carrier trapped elsewhere 0.5 eV. Charges that weren't tried can be lower, as the film itself can trap further carriers. A bond is any contact within 0.45 Å of the covalent radii's sum that no third atom bridges at over 80°. But two cations, or two anions, that have two N or O neighbours in common count as bonded only if they share a filled orbital near the gap. Formation energies have the Fermi level at the method's own valence edge, and exchange atoms with fcc Co. They leave out what the glass itself gained, where undoing the defect shows a gain. If the Co held all the change, its formal valence would be the charge. An atom's spin or share is that in its Voronoi cell. Where a state lists contacts between the film's cations, two that have an N or O neighbour in common appear only if they share a filled orbital near the gap. A real bond can be missing from that list.", "charges_tried": ["+4", "+3", "+2", "+1", "0"], "site": "1 of 6", "place_angstrom": [3.26, 8.5, 1.76], "the_host_cells_atoms_by_number_of_bonds_in_r2scan": {"Hf": {"6": 14, "7": 14, "8": 8}, "O": {"2": 1, "3": 41, "4": 29, "5": 1}}, "structure_before_relaxing_made_from_the_r2scan_host": {"lattice_angstrom": [[10.566, 0.143, -0.157], [0.142, 10.863, -0.103], [-0.16, -0.101, 11.085]], "positions_angstrom": {"Hf1": [2.83, 9.88, 4.2], "Hf2": [1.1, 7.46, 5.82], "Hf3": [1.39, 3.92, 6.67], "Hf4": [3.85, 0.9, 6.82], "Hf5": [7.63, 8.93, 0.02], "Hf6": [0.51, 0.97, 2.54], "Hf7": [5.43, 5.91, 0.82], "Hf8": [6.88, 2.79, 9.57], "Hf9": [0.2, 3.37, 9.79], "Hf10": [7.76, 5.95, 9.0], "Hf11": [4.7, 8.28, 9.58], "Hf12": [6.27, 1.46, 5.02], "Hf13": [2.4, 4.17, 1.29], "Hf14": [4.3, 10.54, 1.34], "Hf15": [9.91, 8.02, 3.05], "Hf16": [9.15, 10.54, 5.29], "Hf17": [3.37, 2.3, 9.87], "Hf18": [4.66, 7.24, 6.59], "Hf19": [7.89, 0.35, 2.36], "Hf20": [9.37, 0.56, 10.02], "Hf21": [6.86, 10.21, 8.13], "Hf22": [10.09, 8.23, 8.78], "Hf23": [8.76, 3.55, 6.16], "Hf24": [6.33, 8.5, 3.11], "Hf25": [0.06, 4.59, 3.46], "Hf26": [2.98, 2.38, 4.25], "Hf27": [1.3, 10.69, 7.79], "Hf28": [5.25, 2.62, 1.64], "Hf29": [8.43, 3.65, 1.19], "Hf30": [0.07, 6.25, 0.44], "Hf31": [7.87, 7.48, 5.91], "Hf32": [2.57, 5.91, 9.0], "Hf33": [5.49, 4.24, 6.86], "Hf34": [1.37, 9.25, 11.39], "Hf35": [6.95, 5.21, 3.91], "Hf36": [3.57, 5.76, 3.68], "O37": [3.37, 9.23, 10.92], "O38": [9.57, 8.49, 5.09], "O39": [4.22, 0.54, 4.81], "O40": [8.63, 4.25, 3.15], "O41": [2.27, 2.12, 6.36], "O42": [9.65, 5.28, 9.69], "O43": [1.65, 5.54, 2.61], "O44": [7.63, 1.1, 8.89], "O45": [7.4, 4.0, 7.93], "O46": [3.64, 5.94, 1.58], "O47": [0.39, 12.24, 8.94], "O48": [6.81, 3.52, 5.24], "O49": [5.11, 5.43, 5.17], "O50": [10.19, 3.73, 7.6], "O51": [8.99, 2.66, 10.37], "O52": [10.46, 3.65, 5.08], "O53": [4.62, 2.68, 5.79], "O54": [3.1, 7.26, 5.18], "O55": [4.35, 1.15, 11.2], "O56": [5.33, 8.9, 7.7], "O57": [0.48, 11.11, 0.58], "O58": [2.15, -0.59, 2.12], "O59": [1.9, 2.61, -0.04], "O60": [2.14, 3.74, 8.69], "O61": [1.23, 8.68, 4.12], "O62": [7.28, 10.46, 4.15], "O63": [7.04, 4.73, 10.56], "O64": [3.84, 1.41, 2.5], "O65": [6.16, 7.8, 1.01], "O66": [2.97, 0.69, 8.67], "O67": [1.38, 2.88, 2.81], "O68": [6.01, 9.84, 10.01], "O69": [10.43, 4.32, 0.96], "O70": [8.49, 10.78, 0.35], "O71": [8.93, 7.05, 7.67], "O72": [0.64, 8.7, 7.35], "O73": [0.51, 8.13, 1.46], "O74": [8.61, 9.6, 9.19], "O75": [5.5, 6.5, 3.01], "O76": [8.98, 7.48, 10.52], "O77": [10.68, 6.4, 4.44], "O78": [6.57, 1.85, 3.04], "O79": [4.28, 3.85, 0.23], "O80": [2.4, 4.37, 4.91], "O81": [1.57, 5.08, 10.73], "O82": [3.95, 5.31, 7.51], "O83": [3.97, 3.81, 2.96], "O84": [7.83, 7.12, 3.82], "O85": [8.25, 5.44, 5.61], "O86": [5.99, 8.08, 5.23], "O87": [9.84, 10.76, 3.3], "O88": [0.06, 11.17, 6.43], "O89": [6.11, -0.6, 1.78], "O90": [9.62, 6.34, 2.04], "O91": [6.39, 6.3, 7.3], "O92": [4.21, 6.37, 10.19], "O93": [3.28, 7.69, 8.19], "O94": [6.61, 7.43, 9.67], "O95": [6.91, 2.36, 0.45], "O96": [5.85, 0.65, 6.95], "O97": [9.22, 1.97, 2.02], "O98": [1.09, 7.4, 10.07], "O99": [8.2, 1.56, 5.74], "O100": [6.47, 4.42, 1.95], "O101": [8.0, 9.49, 6.66], "O102": [0.52, 9.84, 9.56], "O103": [8.29, 8.94, 2.13], "O104": [1.32, 5.94, 7.26], "O105": [1.69, 0.76, 4.18], "O106": [2.78, 10.13, 6.31], "O107": [4.37, 9.18, 3.05], "O108": [5.03, 2.86, 8.65], "Co109": [3.26, 8.5, 1.76]}}, "gap_in_hse06_ev": 5.63, "gap_in_r2scan_ev": 4.49, "levels": [{"charges": "+4/+3", "above_valence_edge_in_hse06_ev": 1.8, "below_conduction_edge_in_hse06_ev": 3.83, "above_valence_edge_in_r2scan_ev": 0.43}, {"charges": "+3/+2", "above_valence_edge_in_hse06_ev": 0.79, "below_conduction_edge_in_hse06_ev": 4.85, "above_valence_edge_in_r2scan_ev": 0.47}, {"charges": "+2/+1", "above_valence_edge_in_hse06_ev": 3.02, "below_conduction_edge_in_hse06_ev": 2.61, "above_valence_edge_in_r2scan_ev": 2.01}, {"charges": "+1/0", "above_valence_edge_in_hse06_ev": 4.66, "below_conduction_edge_in_hse06_ev": 0.97, "above_valence_edge_in_r2scan_ev": 3.56}, {"charges": "+4/+2", "above_valence_edge_in_hse06_ev": 1.29, "below_conduction_edge_in_hse06_ev": 4.34, "above_valence_edge_in_r2scan_ev": 0.45}], "vertical_levels": [{"from_charge": "+4", "to_charge": "+3", "above_valence_edge_in_hse06_ev": 3.65, "below_conduction_edge_in_hse06_ev": 1.99}, {"from_charge": "+3", "to_charge": "+2", "above_valence_edge_in_hse06_ev": 2.2, "below_conduction_edge_in_hse06_ev": 3.43}, {"from_charge": "+2", "to_charge": "+1", "above_valence_edge_in_hse06_ev": 4.01, "below_conduction_edge_in_hse06_ev": 1.62}, {"from_charge": "+1", "to_charge": "+2", "above_valence_edge_in_hse06_ev": 2.0, "below_conduction_edge_in_hse06_ev": 3.63}, {"from_charge": "0", "to_charge": "+1", "above_valence_edge_in_hse06_ev": 3.7, "below_conduction_edge_in_hse06_ev": 1.94}], "u_by_charge_in_hse06_ev": {"+2": 2.23, "+1": 1.64}, "states_in_hse06": [{"charge": "+4", "unpaired_electrons": 3, "carriers": "on or beside the defect", "lowest_of_the_charges_tried_at_fermi_levels": "below 1.29 eV", "formation_energy_in_r2scan_ev": -3.65, "correction_included_in_hse06_ev": 2.09, "bonds_of_the_added_Co": "O at 2.04, O at 2.12, O at 2.13, O at 2.15, O at 2.33 Å", "new_bonds_between_anions": ["O46–O75 at 1.44 Å"], "atoms_with_most_spin": [{"atom": "Co109", "spin": 2.73}], "other_minima": [{"uncorrected_energy_over_this_in_hse06_ev": 1.23, "unpaired_electrons": 3}, {"uncorrected_energy_over_this_in_hse06_ev": 1.39, "unpaired_electrons": 5}, {"uncorrected_energy_over_this_in_hse06_ev": 1.53, "unpaired_electrons": 1}], "unpaired_electrons_tried_in_either_method": [1, 3, 5], "starts": {"HSE06": 4, "r²SCAN": 23}, "largest_force_ev_per_angstrom": 0.013, "relaxed_positions_of_atoms_that_moved_over_0.15_angstrom": {"Hf1": [2.88, 10.0, 4.31], "Hf7": [5.7, 5.95, 0.41], "Hf13": [2.33, 4.04, 1.29], "Hf34": [1.36, 9.33, 11.26], "Hf36": [3.53, 5.61, 3.98], "O43": [1.87, 5.65, 2.54], "O46": [4.22, 6.53, 2.09], "O54": [3.09, 7.18, 5.32], "O61": [1.41, 8.57, 4.01], "O65": [6.37, 7.66, 1.23], "O73": [0.79, 8.05, 1.46], "O75": [5.17, 6.68, 3.17], "O79": [4.22, 3.99, 0.29], "O82": [4.05, 5.35, 7.64], "O92": [3.96, 6.5, 10.41], "O94": [6.39, 7.12, 9.89], "O100": [6.45, 4.58, 1.93], "O107": [4.23, 9.12, 3.0], "Co109": [2.6, 7.86, 2.38]}}, {"charge": "+3", "unpaired_electrons": 4, "carriers": "on or beside the defect", "formation_energy_in_r2scan_ev": -3.22, "correction_included_in_hse06_ev": 1.36, "bonds_of_the_added_Co": "O at 1.75, O at 2.01, O at 2.04, O at 2.04, O at 2.12 Å", "atoms_with_most_spin": [{"atom": "Co109", "spin": 2.98}, {"atom": "O46", "spin": 0.53, "from_the_added_atom_angstrom": 1.7, "bonds": "Co at 1.75, Hf at 2.30, Hf at 2.31 Å"}, {"atom": "O58", "spin": 0.1, "from_the_added_atom_angstrom": 2.0, "bonds": "Co at 2.04, Hf at 2.12, Hf at 2.13, Hf at 2.50, Hf at 2.55 Å"}, {"atom": "O61", "spin": 0.1, "from_the_added_atom_angstrom": 2.0, "bonds": "Co at 2.01, Hf at 2.13, Hf at 2.21, Hf at 2.34 Å"}], "other_minima": [{"uncorrected_energy_over_this_in_hse06_ev": 0.31, "unpaired_electrons": 2}, {"uncorrected_energy_over_this_in_hse06_ev": 2.69, "unpaired_electrons": 4, "carriers": "some trapped elsewhere in the film"}], "unpaired_electrons_tried_in_either_method": [0, 2, 4], "starts": {"HSE06": 3, "r²SCAN": 27}, "largest_force_ev_per_angstrom": 0.046, "relaxed_positions_of_atoms_that_moved_over_0.15_angstrom": {"Hf1": [2.94, 10.01, 4.41], "Hf4": [3.9, 1.02, 6.9], "Hf13": [2.25, 3.99, 1.3], "Hf34": [1.37, 9.26, 11.2], "O46": [3.54, 6.79, 1.79], "O58": [2.21, -0.79, 2.03], "O61": [1.42, 8.59, 3.98], "O73": [0.72, 8.07, 1.47], "O79": [4.16, 3.97, 0.33], "Co109": [2.55, 8.1, 2.39]}}, {"charge": "+2", "unpaired_electrons": 3, "carriers": "on or beside the defect", "lowest_of_the_charges_tried_at_fermi_levels": "above 1.29 eV and below 3.02 eV", "formation_energy_in_r2scan_ev": -2.75, "correction_included_in_hse06_ev": 0.76, "bonds_of_the_added_Co": "O at 1.98, O at 2.00, O at 2.12, O at 2.25, O at 2.28 Å", "atoms_with_most_spin": [{"atom": "Co109", "spin": 2.72}], "unpaired_electrons_tried_in_either_method": [1, 3], "starts": {"HSE06": 1, "r²SCAN": 12}, "largest_force_ev_per_angstrom": 0.023, "relaxed_positions_of_atoms_that_moved_over_0.15_angstrom": {"Hf36": [3.65, 5.66, 3.84], "O46": [3.59, 6.23, 1.69], "O61": [1.38, 8.53, 3.98], "O73": [0.7, 8.06, 1.46], "O107": [4.21, 8.98, 2.98], "Co109": [2.46, 7.71, 2.36]}}, {"charge": "+1", "unpaired_electrons": 2, "carriers": "on or beside the defect", "lowest_of_the_charges_tried_at_fermi_levels": "above 3.02 eV and below 4.66 eV", "formation_energy_in_r2scan_ev": -0.74, "correction_included_in_hse06_ev": 0.28, "bonds_of_the_added_Co": "O at 2.13, O at 2.18, O at 2.19, O at 2.26, O at 2.31 Å", "atoms_with_most_spin": [{"atom": "Co109", "spin": 1.98}], "unpaired_electrons_tried_in_either_method": [0, 2, 4], "starts": {"HSE06": 2, "r²SCAN": 14}, "largest_force_ev_per_angstrom": 0.013, "relaxed_positions_of_atoms_that_moved_over_0.15_angstrom": {"O107": [4.26, 9.03, 3.0], "Co109": [2.45, 7.7, 2.43]}}, {"charge": "0", "unpaired_electrons": 1, "carriers": "on or beside the defect", "lowest_of_the_charges_tried_at_fermi_levels": "above 4.66 eV", "formation_energy_in_r2scan_ev": 2.82, "bonds_of_the_added_Co": "O at 2.05, O at 2.13, O at 2.14, O at 2.17, Hf at 2.55 Å", "atoms_with_most_spin": [{"atom": "Co109", "spin": 1.55}, {"atom": "Hf36", "spin": -0.33, "from_the_added_atom_angstrom": 2.6, "bonds": "O at 2.16, O at 2.17, O at 2.17, O at 2.17, O at 2.18, O at 2.23, O at 2.50, Co at 2.55 Å"}], "other_minima": [{"uncorrected_energy_over_this_in_hse06_ev": 0.27, "unpaired_electrons": 1}, {"uncorrected_energy_over_this_in_hse06_ev": 0.52, "unpaired_electrons": 3}], "unpaired_electrons_tried_in_either_method": [1, 3], "starts": {"HSE06": 3, "r²SCAN": 17}, "largest_force_ev_per_angstrom": 0.028, "relaxed_positions_of_atoms_that_moved_over_0.15_angstrom": {"O43": [1.49, 5.55, 2.45], "O54": [3.1, 7.27, 5.36], "Co109": [2.19, 7.47, 2.47]}}]}